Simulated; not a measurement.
{"formula": "Mg2CoWO6", "space_group": "P2_1/c", "property": "refractive index and optical absorption", "method": {"name": "r²SCAN+U by independent particles, moved to HSE06's gap, without excitons, local fields, phonons or spin–orbit coupling", "program": "dft", "known_error": "We have no test on magnets, and in our tests on 54 other crystals with direct gaps over 1.2 eV, it missed the refractive index measured below the gap by 3% on average."}, "notes": ["In a magnet one shift for all transitions is crude, and those within an ion's own shell, which colour many such crystals, are missing. If p, d or f levels of W form a band edge, spin–orbit coupling mixes them, which can brighten a weak or forbidden transition, though not one that parity forbids, and can shrink the spread between polarisations.", "Spin–orbit coupling, which is left out, narrows the band gap by an estimated 0.08 eV, and may move the onsets by as much.", "The onsets share the error of HSE06's gap. In our tests on 44 magnetic insulators of 3d metals, HSE06 missed the measured gap, mostly an edge of absorption, by 0.7 eV on average, and was usually too wide.", "The remaining notes are on the crystal's structure and ground state.", "In our tests on oxides, the gap in r²SCAN with a U missed measured ones by 0.5 eV on average, and was about as often too wide as too narrow.", "r²SCAN+U can choose the wrong magnetic order, or give one to a crystal that really has none."], "structure": {"cell": {"a": 5.107, "b": 5.279, "c": 9.187, "beta": 123.55}, "sites": [["Mg", "4e", 0.2243, 0.0502, 0.7308], ["Co", "2a", 0, 0, 0], ["W", "2d", 0.5, 0, 0.5], ["O", "4e", 0.1348, 0.1763, 0.4504], ["O", "4e", 0.2438, 0.701, 0.409], ["O", "4e", 0.401, 0.0856, 0.2695]], "relaxed_in": "r²SCAN+U (U = 2.3 eV on Co and 3 eV on W)", "starting_structure": "a calculated one from the Materials Project"}, "values": {"refractive_index_at_long_wavelengths": 2.18, "electronic_permittivity": 4.74, "refractive_index_at_589_nm": 2.27, "refractive_index_at_589_nm_by_polarisation": {"at 15° from c": 2.21, "at 19° from a": 2.3, "along b": 2.3}, "birefringence_at_long_wavelengths": 0.069, "birefringence_at_589_nm": 0.093, "abbe_number": 16, "onset_of_direct_absorption_at_1_per_μm_eV": 3.64, "onset_above_band_gap_eV": 0.08, "onset_of_direct_absorption_at_10_per_μm_eV": 3.85, "direct_absorption_at_589_nm_per_μm": 0, "efficiency_of_an_ideal_solar_cell_0.5_μm_thick_by_direct_absorption_percent": 0.8}, "ground_state": {"method": "r²SCAN+U", "program": "dft", "energy_above_hull_meV_per_atom": 72, "magnetic_order": "antiferromagnetic"}, "notes_on_the_results": {"notes": ["Every transition is moved up by 0.67 eV, which makes the least direct gap 3.59 eV, as in HSE06. The band gap in HSE06 is 3.56 eV, and without phonons nothing is absorbed between the two.", "The transition across r²SCAN+U's least direct gap is weak: its Kane energy 2|p|²/m is 0.09 eV, as a mean over polarisations. That is summed over the 2 transitions within about 0.03 eV of the lowest. The first transition at that point whose mean Kane energy is 1 eV or more lies 1.31 eV higher.", "Some polarisation reaches 1 per μm at 3.61 eV, and at 3.71 eV all of them do, a spread of 0.09 eV. The first polarisation lies along b and the last at 19° from a, 90° apart.", "Up to 11 eV, the mean ε₂, smoothed by 0.1 eV, has peaks of 4.0 at 4.1 eV and 6.1 at 5.5 eV.", "The remaining notes are on the crystal's structure and ground state.", "Another structure of this formula, one from the Materials Project in space group R3, lies 41 meV per atom below the crystal."]}, "run_times": {"this_property": ["HSE06 single point with band energies (40 atoms, 16 k-points, bands at 1 k-point, spin-polarised): 2.7 min on 16 vCPUs (AMD EPYC).", "r²SCAN+U single point with independent-particle optics (40 atoms, 96 k-points, 313 bands, k·p interpolation between the k-points, spin-polarised): 3.5 min on 16 vCPUs (AMD EPYC).", "r²SCAN+U single point with independent-particle optics (40 atoms, 96 k-points, 1 k-point for the optics, 97 empty bands, spin-polarised): 2.4 min on 16 vCPUs (AMD EPYC).", "Together these used 2.3 vCPU-hours."]}}